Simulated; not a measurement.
{"formula": "CsLaMgSe3", "space_group": "Cmcm", "property": "band gap", "method": {"name": "HSE06, without phonons or spin–orbit coupling, but for the values that name the coupling", "program": "dft", "known_error": "In our tests on 150 semiconductors to which it gave 1 to 4 eV, HSE06 missed the measured gap by 0.3 eV on average, and was up to about 1 eV too narrow in ionic ones."}, "notes": ["The change that spin–orbit coupling makes to the gap is from HSE06 made self-consistent with it.", "In our tests on 16 gaps under 4 eV, HSE06 with the coupling was 0.2 eV narrower than measured on average, and it can be 1 eV narrower in an ionic crystal.", "Coordinates of k are in the reciprocal axes of the conventional cell."], "structure": {"cell": {"a": 4.419, "b": 15.62, "c": 11.677}, "sites": [["Cs", "4c", 0, 0.2602, 0.25], ["La", "4a", 0, 0, 0], ["Mg", "4c", 0, 0.5399, 0.25], ["Se", "4c", 0, 0.9468, 0.25], ["Se", "8f", 0, 0.3778, 0.5629]], "relaxed_in": "r²SCAN+rVV10", "starting_structure": "a calculated one from the Alexandria database"}, "values": {"band_gap_eV": 3.37, "gap_type": "indirect", "valence_top_at": "Γ", "conduction_bottom_at": "zone-boundary point k = (0, 1, 0)", "least_direct_gap_eV": 3.46, "least_direct_gap_at": "zone-boundary point k = (0, 1, 0)", "band_gap_with_spin_orbit_eV": 3.23, "least_direct_gap_with_spin_orbit_eV": 3.34}, "ground_state": {"method": "r²SCAN+rVV10", "program": "dft", "energy_above_hull_meV_per_atom": 24, "band_gap_eV": 2.93, "magnetic_order": "none"}, "run_times": {"this_property": ["HSE06 single point with band energies, 2 runs (12 atoms, bands at 5 k-points): 18 s (24 k-points) and 18 s (12 k-points) on 16 vCPUs (AMD EPYC).", "r²SCAN+SOC single point with band energies (12 atoms, 20 k-points, with a search for the band edges over many further k-points): 17 s on 16 vCPUs (AMD EPYC).", "HSE06+SOC single point (12 atoms, 12 k-points): 2.5 min on 16 vCPUs (Intel Xeon).", "r²SCAN single point, 2 runs (12 atoms): 9 s (24 k-points) and 15 s (120 k-points) on 4 vCPUs (AMD EPYC).", "r²SCAN single point with band energies (12 atoms, 24 k-points, bands at 49 k-points): 15 s on 16 vCPUs (Intel Xeon).", "r²SCAN single point with band energies (12 atoms, 24 k-points, bands at 8 k-points): 10 s on 4 vCPUs (AMD EPYC).", "Together these used 60 vCPU-minutes."]}}